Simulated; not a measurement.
{"formula": "SrBi3CuS6", "space_group": "Pmc2_1", "property": "band gap under pressure", "method": {"name": "r²SCAN, from cells of slightly less and more volume with the shape and atoms relaxed, at 0 K", "program": "dft", "known_error": "In our tests of r²SCAN on nine mostly stiff crystals without moments, the gap's dE/d ln V was on average 1.0 eV from the measured one and its dE/dP 7 meV per GPa, though a soft crystal's error per GPa can be many times that."}, "notes": ["The remaining notes are on the crystal's structure and ground state.", "The ground state's two gaps alone don't show whether spin–orbit coupling has inverted the bands.", "r²SCAN puts Cu's and Ag's filled d levels too high, so such a compound's gap is typically 0.6 to 1.1 eV too narrow, and can close.", "With spin–orbit coupling a gap in r²SCAN is usually too narrow, unless the bands are inverted, so it needn't be nearer the real one than the gap without."], "caution": "Some of these results are doubtful; see the notes after them.", "structure": {"cell": {"a": 4.016, "b": 11.135, "c": 11.792}, "sites": [["Sr", "2a", 0, 0.2476, 0], ["Bi", "2a", 0, 0.0758, 0.2981], ["Bi", "2b", 0.5, 0.2147, 0.6665], ["Bi", "2b", 0.5, 0.4356, 0.3346], ["Cu", "2a", 0, 0.4626, 0.5873], ["S", "2a", 0, 0.0534, 0.6059], ["S", "2a", 0, 0.3112, 0.4352], ["S", "2a", 0, 0.3741, 0.7634], ["S", "2b", 0.5, 0.1068, 0.8624], ["S", "2b", 0.5, 0.2014, 0.1964], ["S", "2b", 0.5, 0.4474, 0.031]], "relaxed_in": "r²SCAN", "starting_structure": "a guess, made by putting other elements into another crystal's structure, and relaxing or resizing it with learned potentials"}, "values": {"gap_slope_with_pressure_meV_per_GPa": 24.4, "gap_slope_with_log_volume_eV": -0.95, "least_direct_gap_slope_with_log_volume_eV": -0.91, "hydrostatic_bulk_modulus_GPa": 38.9}, "ground_state": {"method": "r²SCAN", "program": "dft", "energy_above_hull_meV_per_atom": 2, "band_gap_eV": 0.85, "band_gap_with_spin_orbit_eV": 0.35, "magnetic_order": "none"}, "notes_on_the_results": {"notes": ["With 2% less and more volume (steps of 0.02 in ln V), and the shape and atoms relaxed, the pressure changes by +0.83 and −0.73 GPa, which is a bulk modulus of 38.9 GPa. Each 1% of volume changes a by 0.16%, b by 0.27% and c by 0.57%.", "The r²SCAN gap changes by +20 meV when squeezed and by −18 meV when stretched, so dE/d ln V is −0.95 eV and dE/dP is 24.4 meV per GPa.", "The least direct gap changes by +19 meV when squeezed and by −17 meV when stretched, so its dE/d ln V is −0.91 eV and its dE/dP is 23.3 meV per GPa.", "A slope of under 1 eV in the volume is within the method's error, so even its sign is unsure.", "Spin–orbit coupling more than halves the gap in r²SCAN, so these values, which leave it out, may be far off."]}, "run_times": {"this_property": ["r²SCAN relaxation in a fixed cell, 6 runs (22 atoms, 84 k-points): from 38 s (3 steps) to 71 s (6 steps) on 16 vCPUs (AMD EPYC), summing to 5.5 min.", "r²SCAN single point with band energies, 3 runs (22 atoms, bands at 27 k-points): from 18 s to 22 s (both of those: 60 k-points) on 16 vCPUs (AMD EPYC), summing to 61 s.", "Together these used 1.7 vCPU-hours."]}}